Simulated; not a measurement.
{"title": "On LaCl₃(10-10), HCOOH hands one HCOO to one La atom, and leaves with one of the surface's halogen atoms", "sort": "barrier of a ligand exchange", "process": "A model of a step in thermal atomic layer etching. Materials and reagents are varied systematically, so this pair needn't be a known or workable etch.", "equation": "Cl* + HCOOH → HCOO* + HCl", "notation": "A star marks what is bound to the surface. Each gas is the one written molecule, though some would condense or form dimers, as those of Al and Ga do strongly.", "surface": "LaCl₃(10-10). The reacting atom is one of the top La atoms, chosen for its low coordination. It starts with 8 Cl as neighbours, of which no Cl is terminal. Only paths that hand the ligand to that atom were searched.", "series": [{"series": "On chlorides, heavier halides and chlorinated surfaces, HCOOH hands one HCOO to a metal atom, and leaves with one of the surface's halogen atoms", "what_changes": "the surface", "here": "LaCl₃(10-10)"}, {"series": "On LaCl₃(10-10), HL hands one L to one La atom, and leaves with one of the surface's halogen atoms", "what_changes": "the ligand L", "here": "HCOO"}], "method": {"slab": "The slab was cut from the crystal, at r²SCAN+rVV10's lattice, as a stoichiometric and nonpolar one whose ending the learned potential PET-MAD chose. Both its sides were relaxed in r²SCAN+rVV10 before its lowest atoms were held. For this record DFT relaxed all but the 24 held atoms of the slab's 96 (La₂₄Cl₇₂), in a periodic cell of 14.92 by 15.09 Å at 60° (1.96 nm²) that is 27.5 Å high.", "dft": "Plane-wave PAW DFT, with a cutoff of 540 eV (around which the plane waves fade out), the Γ point alone, Gaussian smearing of 0.02 eV and a dipole correction. Each gas is one molecule in a box, at the same cutoff. Structures were converged on r²SCAN+rVV10's own forces, to 0.03 eV/Å unless a doubt says otherwise, by our optimiser, in which a learned potential only chooses the next point. Each energy is then a single point with a search for lower electronic states, magnetic ones included. The values in HSE06-D3(BJ), rev-vdW-DF2, RPBE and ωB97M-V are such single points on r²SCAN+rVV10's structures, and not those methods' own minima or saddles. RPBE has no dispersion term, so can put a state that dispersion binds, as it does a large adsorbed molecule, far too high.", "search": "Paths were searched with the potential PET-MAD (PET-MAD-S 1.6, learned from r²SCAN without spin), with D3(BJ) added. From 32 choices of reacting atoms it relaxed 219 poses with the bonds half made, tried to climb from 39 of them to saddles, and drove the bonds from 20 other starts, and found 23 paths, repeats included. 2 of the lowest paths were then tried in DFT. The record gives one that runs downhill from the gas if there is one, and otherwise the lowest, preferring those without side reactions. Each saddle has a negative curvature in DFT, and was followed down on both sides. A lower path, or another reaction altogether, may exist. Any barrier between the gas and the path's start wasn't searched for in DFT. Where a path's products lie above its saddle, it was ranked mostly by their energy in the potential. The potential also searched for deeper bound states, from about 30 starts in which the ligand had already passed. By the potential, none was deep enough for its rise to the products to exceed the path's largest.", "zero_point_terms": "They are harmonic, from the vibrations of 8 atoms at and around the reacting bonds, with all the others held.", "warnings": "The optimiser's points go through the program's interface for dynamics, which can warn of a trajectory's energy whenever the search jumps to an unrelated structure. A real change of electronic state at a given structure shows against its single point, and is then listed as a doubt."}, "known_errors": ["This sort missed our check against the temperatures at which chlorosilanes begin to exchange Cl for F on fluoride powders, which tests only an order. Over 14 cases, the path's highest point over the free reagent in r²SCAN+rVV10 put 16 of 22 like pairs (73%) in the measured order, where the mark was 75% and chance gives 50%. No other reagent or sort of surface was tested. Si(CH₃)₄, which doesn't react, lay above SiCl₄ on 5 of the 5 fluorides that have both values, where the mark was 5 of 6. No single step's measured barrier was found.", "A search with twice the effort and another seed led DFT to a highest saddle or a product over 0.1 eV lower in 8 of 28 repeated cases (by up to 1.19 eV), and to another sort of outcome in 3. On bare oxides alone, it found a lower one in 4 of 7. A finer k-mesh changed 14 cases' energies by 0.003 eV on average (0.4% of their mean size), and by at most 0.01.", "Molecules and crystals passed our check of the changes between like cases, against measured or tabulated enthalpies, which include the vibrations that these energies lack. r²SCAN+rVV10's mean errors, with their shares of the enthalpies' mean size, were 0.17 eV (5%) for 19 sublimations of halides, 0.10 eV (9%) for 13 gaseous dimers and adducts, 0.31 eV (33%) for 9 gas reactions that each exchange two to four F for Cl (half of it from InF₃ alone) and 0.33 eV (35%) for 4 reactions that form gaseous acetylacetonates. In the first two groups its values mostly lie above the enthalpies. On r²SCAN+rVV10's structures the four shares were 4, 8, 50 and 52% in HSE06-D3(BJ); 11, 10, 39 and 46% in rev-vdW-DF2; 43, 42, 41 and 53% in RPBE; 4, 5, 35 and 24% in ωB97M-V.", "Energies are electronic ones, extrapolated to no smearing, with no zero-point, thermal or entropy terms and no spin–orbit coupling. They hold for this slab and coverage, and the slab's size wasn't varied for this case."], "reacting_bonds": {"site_and_mechanism": "H goes to a bridging Cl of the same La atom", "bonds_to_form": ["O100–La22", "H97–Cl89"], "bonds_to_break": ["H97–O98"], "bonds_free_to_break_or_stay": ["Cl89–La22"]}, "outcome": "4 saddles were found on the path.", "values": [{"quantity": "barrier", "definition": "The energy of saddle 4 less that of intermediate 5. It's the path's largest rise from a minimum to a later saddle. Each method takes its own largest such value, among the sound states that it calculated, so in ωB97M-V it's from intermediate 2 to saddle 4.", "eV": {"r²SCAN+rVV10": 1.34, "HSE06-D3(BJ)": 1.4, "rev-vdW-DF2": 1.26, "RPBE": 1.23, "ωB97M-V": 1.49}, "agreement": "The slab's 4 methods with dispersion span 0.23 eV, or 17% of r²SCAN+rVV10's value.", "zero_point_term_to_add_eV": {"r²SCAN+rVV10": -0.14}}, {"quantity": "saddle's energy from the gas", "definition": "The energy of saddle 4 less that of the reactants apart. It's negative where the saddle lies below the gas's level.", "eV": {"r²SCAN+rVV10": 0.21, "HSE06-D3(BJ)": 0.32, "rev-vdW-DF2": 0.26, "RPBE": 0.75, "ωB97M-V": 0.35}, "agreement": "The slab's 4 methods with dispersion agree on the sign, and span 0.14 eV, or 67% of r²SCAN+rVV10's value. RPBE, without dispersion, has the same sign as r²SCAN+rVV10.", "zero_point_term_to_add_eV": {"r²SCAN+rVV10": -0.09}}, {"quantity": "reverse barrier", "definition": "The energy of saddle 1 less that of intermediate 5. It's the largest such rise on the way back from the path's end. Each method takes its own largest such value, among the sound states that it calculated, so in HSE06-D3(BJ), RPBE and ωB97M-V it's from the path's end to saddle 4; and in rev-vdW-DF2 it's from intermediate 5 to saddle 3.", "eV": {"r²SCAN+rVV10": 0.85, "HSE06-D3(BJ)": 0.86, "rev-vdW-DF2": 0.79, "RPBE": 0.88, "ωB97M-V": 0.88}, "agreement": "The slab's 4 methods with dispersion span 0.09 eV, or 11% of r²SCAN+rVV10's value.", "zero_point_term_to_add_eV": {"r²SCAN+rVV10": -0.03}}, {"quantity": "adsorption energy", "definition": "The energy of intermediate 5 less that of the reactants apart. It's negative where the gas binds, before it reacts. Only places near the reacting sites were searched.", "eV": {"r²SCAN+rVV10": -1.12, "HSE06-D3(BJ)": -1.08, "rev-vdW-DF2": -1.01, "RPBE": -0.48, "ωB97M-V": -1.14}, "agreement": "The slab's 4 methods with dispersion agree on the sign, and span 0.13 eV, or 12% of r²SCAN+rVV10's value. RPBE, without dispersion, has the same sign as r²SCAN+rVV10.", "zero_point_term_to_add_eV": {"r²SCAN+rVV10": 0.05}}, {"quantity": "reaction energy", "definition": "The energy of the products apart less that of the reactants apart. It's negative where the step releases energy. The surface after was relaxed from this path's end, and may not be in its lowest form.", "eV": {"r²SCAN+rVV10": -0.33, "HSE06-D3(BJ)": -0.27, "rev-vdW-DF2": -0.31, "RPBE": -0.16, "ωB97M-V": -0.33}, "agreement": "The slab's 4 methods with dispersion agree on the sign, and span 0.06 eV, or 18% of r²SCAN+rVV10's value. RPBE, without dispersion, has the same sign as r²SCAN+rVV10.", "zero_point_term_to_add_eV": {"r²SCAN+rVV10": -0.12}}, {"quantity": "reaction energy before anything leaves", "definition": "The energy of the path's end less that of the reactants apart.", "eV": {"rev-vdW-DF2": -0.52, "RPBE": -0.13}, "zero_point_term_to_add_eV": {"r²SCAN+rVV10": -0.09}}, {"quantity": "desorption energy of what leaves", "definition": "The energy of the products apart less that of the path's end. It includes the surface's relaxation afterwards, and no barrier to it was searched for.", "eV": {"HSE06-D3(BJ)": 0.26, "rev-vdW-DF2": 0.21, "RPBE": -0.04, "ωB97M-V": 0.21}, "zero_point_term_to_add_eV": {"r²SCAN+rVV10": -0.03}}], "rate_constants": {"about": "log₁₀ of rates in s⁻¹ over one saddle at one site, by harmonic transition-state theory. Each takes its method's energies, and r²SCAN+rVV10's quantum vibrations of the atoms that the zero-point terms cover, with those under 50 cm⁻¹ raised to that. The spread is that of the methods with dispersion. It isn't the whole error, since tunnelling, other paths, anharmonic motion and the other atoms' entropy are left out. None is given where a barrier is too low for the theory, or from a molecule that the method binds by under 3kT. They haven't been checked against measurements, and aren't rates of growth or etching.", "tables": [{"of": "From the gas over saddle 4. It's for a free site and an ideal gas at 1 Torr, and holds while adsorbed molecules mostly desorb again. None is given where they would mostly fill the site.", "rates": [{"celsius": 150, "log10_per_second": {"r²SCAN+rVV10": null, "HSE06-D3(BJ)": null, "rev-vdW-DF2": -1.2, "RPBE": -7.2, "ωB97M-V": null}}, {"celsius": 250, "log10_per_second": {"r²SCAN+rVV10": -0.4, "HSE06-D3(BJ)": -1.4, "rev-vdW-DF2": -0.8, "RPBE": -5.6, "ωB97M-V": -1.6}, "spread_in_decades": 1.2}, {"celsius": 350, "log10_per_second": {"r²SCAN+rVV10": -0.1, "HSE06-D3(BJ)": -1.0, "rev-vdW-DF2": -0.4, "RPBE": -4.5, "ωB97M-V": -1.2}, "spread_in_decades": 1.1}]}, {"of": "From intermediate 5 over saddle 4. The molecule can desorb instead, so this doesn't rank gases by how readily they react.", "rates": [{"celsius": 150, "log10_per_second": {"r²SCAN+rVV10": -1.9, "HSE06-D3(BJ)": -2.7, "rev-vdW-DF2": -1.0, "RPBE": -0.7, "ωB97M-V": -3.7}, "spread_in_decades": 2.7}, {"celsius": 250, "log10_per_second": {"r²SCAN+rVV10": 0.8, "HSE06-D3(BJ)": 0.2, "rev-vdW-DF2": 1.6, "RPBE": 1.9, "ωB97M-V": -0.6}, "spread_in_decades": 2.2}, {"celsius": 350, "log10_per_second": {"r²SCAN+rVV10": 2.7, "HSE06-D3(BJ)": 2.2, "rev-vdW-DF2": 3.3, "RPBE": 3.6, "ωB97M-V": 1.5}, "spread_in_decades": 1.8}]}, {"of": "Backwards from intermediate 5 over saddle 1. The molecule can desorb instead, so this doesn't rank gases by how readily they react. In HSE06-D3(BJ) and RPBE another of the path's rises is larger, so there the step can be slower than this.", "rates": [{"celsius": 150, "log10_per_second": {"r²SCAN+rVV10": 3.6, "HSE06-D3(BJ)": 4.5, "rev-vdW-DF2": 4.6, "RPBE": 7.6, "ωB97M-V": 3.4}, "spread_in_decades": 1.2}, {"celsius": 250, "log10_per_second": {"r²SCAN+rVV10": 5.5, "HSE06-D3(BJ)": 6.3, "rev-vdW-DF2": 6.4, "RPBE": 8.8, "ωB97M-V": 5.4}, "spread_in_decades": 1.0}, {"celsius": 350, "log10_per_second": {"r²SCAN+rVV10": 6.8, "HSE06-D3(BJ)": 7.5, "rev-vdW-DF2": 7.6, "RPBE": null, "ωB97M-V": 6.7}, "spread_in_decades": 0.9}]}]}, "notes": ["Where two minima follow each other on the path, the saddle between them wasn't located. They can differ in conformation or in bonding."], "states": {"about": "All of these are r²SCAN+rVV10's, unless a key names another method. An atom's number is its place in the cell, and a bonded neighbour is any atom within about 1.3 times the sum of the covalent radii, which at a saddle can be a mere contact. Energies count from the surface before the step, with any arriving gas far away. An imaginary wavenumber is from DFT's curvature along a direction that the optimiser's model gave, so its size is a lower limit. Stiff vibrations are the harmonic ones above 1300 cm⁻¹, of the atoms around the reacting bonds alone. A slab's gap and edges are those of the whole thin slab at its k-points, surface states and underside included, so they aren't the material's own. Where a molecule has no bound empty level, its LUMO is a state of its box. The dipole is the whole cell's, and is positive where its positive end is on top.", "in_order": [{"state": "the surface before the step", "is": "a minimum", "lengths_Å": {"Cl89–La22": 2.87}, "bonded_neighbours_Å": {"La22": "8 Cl at 2.87 to 3.01", "Cl89": "La20 2.87, La22 2.87"}, "bader_charges_e": {"La22": 2.14, "Cl89": -0.71}, "gap_eV": {"r²SCAN+rVV10": 4.34, "HSE06-D3(BJ)": 5.71}, "band_edges_from_the_vacuum_eV": {"r²SCAN+rVV10": {"highest_filled": -8.01, "lowest_empty": -3.66}, "HSE06-D3(BJ)": {"highest_filled": -8.56, "lowest_empty": -2.85}}, "dipole_e_Å": 0.01}, {"state": "the arriving gas", "is": "a molecule of CH₂O₂", "lengths_Å": {"H97–O98": 0.97}, "stiff_vibrations_per_cm": [1302, 1404, 1809, 3031, 3709], "bonded_neighbours_Å": {"H97": "O98 0.97", "O98": "H97 0.97, C99 1.34", "O100": "C99 1.20"}, "bader_charges_e": {"H97": 0.59, "O98": -1.15, "O100": -1.21}, "homo_lumo_gap_eV": {"r²SCAN+rVV10": 6.06, "HSE06-D3(BJ)": 7.47}}, {"state": "the path's start", "is": "a minimum", "energy_eV": -1.08, "lengths_Å": {"O100–La22": 6.61, "H97–Cl89": 3.46, "H97–O98": 0.98, "Cl89–La22": 2.88}, "other_bonds_since_the_reactants": "La24–O100 formed"}, {"state": "intermediate 1", "is": "a minimum", "energy_eV": -1.11, "lengths_Å": {"O100–La22": 6.61, "H97–Cl89": 3.7, "H97–O98": 0.98, "Cl89–La22": 2.87}, "stiff_vibrations_per_cm": [1370, 1419, 1719, 3095, 3450], "bonded_neighbours_Å": {"La22": "8 Cl at 2.87 to 2.99", "Cl89": "La22 2.87, La20 2.90", "H97": "O98 0.98", "O98": "H97 0.98, C99 1.30", "O100": "C99 1.22, La24 2.45"}, "bader_charges_e": {"La22": 2.14, "Cl89": -0.71, "H97": 0.63, "O98": -1.17, "O100": -1.27}, "gap_eV": {"r²SCAN+rVV10": 4.34, "HSE06-D3(BJ)": 5.71}, "dipole_e_Å": 0.34, "other_bonds_since_the_reactants": "La24–O100 formed"}, {"state": "saddle 1", "is": "a saddle", "energy_eV": -0.27, "lengths_Å": {"O100–La22": 6.47, "H97–Cl89": 4.24, "H97–O98": 0.98, "Cl89–La22": 2.86}, "angles_deg": {"Cl89–La22–O100": 71, "O98–H97–Cl89": 69, "La22–Cl89–H97": 70}, "imaginary_wavenumber_per_cm": 33, "stiff_vibrations_per_cm": [1307, 1407, 1791, 3009, 3601], "bonded_neighbours_Å": {"La22": "8 Cl at 2.86 to 3.00", "Cl89": "La22 2.86, La20 2.87", "H97": "O98 0.98", "O98": "H97 0.98, C99 1.34", "O100": "C99 1.20"}, "bader_charges_e": {"La22": 2.15, "Cl89": -0.7, "H97": 0.6, "O98": -1.17, "O100": -1.22}, "gap_eV": {"r²SCAN+rVV10": 3.51, "HSE06-D3(BJ)": 5.26}, "dipole_e_Å": -0.04}, {"state": "intermediate 2", "is": "a minimum", "energy_eV": -1.11, "lengths_Å": {"O100–La22": 7.9, "H97–Cl89": 7.13, "H97–O98": 0.98, "Cl89–La22": 2.86}, "stiff_vibrations_per_cm": [1371, 1420, 1720, 3093, 3449], "bonded_neighbours_Å": {"La22": "8 Cl at 2.86 to 3.00", "Cl89": "La22 2.86, La20 2.89", "H97": "O98 0.98", "O98": "H97 0.98, C99 1.30", "O100": "C99 1.22, La18 2.45"}, "bader_charges_e": {"La22": 2.14, "Cl89": -0.71, "H97": 0.63, "O98": -1.17, "O100": -1.27}, "gap_eV": {"r²SCAN+rVV10": 4.34, "HSE06-D3(BJ)": 5.71}, "dipole_e_Å": 0.34, "other_bonds_since_the_reactants": "La18–O100 formed"}, {"state": "saddle 2", "is": "a saddle", "energy_eV": -0.34, "lengths_Å": {"O100–La22": 7.14, "H97–Cl89": 5.07, "H97–O98": 0.97, "Cl89–La22": 2.87}, "angles_deg": {"Cl89–La22–O100": 80, "O98–H97–Cl89": 117, "La22–Cl89–H97": 80}, "imaginary_wavenumber_per_cm": 50, "stiff_vibrations_per_cm": [1303, 1411, 1795, 3051, 3657], "bonded_neighbours_Å": {"La22": "8 Cl at 2.87 to 3.00", "Cl89": "La22 2.87, La20 2.88", "H97": "O98 0.97", "O98": "H97 0.97, C99 1.35", "O100": "C99 1.20"}, "bader_charges_e": {"La22": 2.14, "Cl89": -0.71, "H97": 0.6, "O98": -1.17, "O100": -1.22}, "gap_eV": {"r²SCAN+rVV10": 3.83, "HSE06-D3(BJ)": 5.56}, "dipole_e_Å": 0.04}, {"state": "intermediate 3", "is": "a minimum", "energy_eV": -0.63, "lengths_Å": {"O100–La22": 7.15, "H97–Cl89": 4.83, "H97–O98": 0.97, "Cl89–La22": 2.87}, "other_bonds_since_the_reactants": "La24–O98 formed"}, {"state": "intermediate 4", "is": "a minimum", "energy_eV": -0.29, "lengths_Å": {"O100–La22": 4.3, "H97–Cl89": 2.63, "H97–O98": 0.97, "Cl89–La22": 2.9}}, {"state": "saddle 3", "is": "a saddle", "energy_eV": -0.28, "lengths_Å": {"O100–La22": 3.65, "H97–Cl89": 2.46, "H97–O98": 0.98, "Cl89–La22": 2.94}, "angles_deg": {"Cl89–La22–O100": 55, "O98–H97–Cl89": 147, "La22–Cl89–H97": 97}, "imaginary_wavenumber_per_cm": 34, "stiff_vibrations_per_cm": [1322, 1413, 1781, 3031, 3600], "bonded_neighbours_Å": {"La22": "8 Cl at 2.87 to 3.02", "Cl89": "La20 2.82, La22 2.94", "H97": "O98 0.98", "O98": "H97 0.98, C99 1.33", "O100": "C99 1.20"}, "bader_charges_e": {"La22": 2.17, "Cl89": -0.71, "H97": 0.61, "O98": -1.17, "O100": -1.23}, "gap_eV": {"r²SCAN+rVV10": 3.65, "HSE06-D3(BJ)": 5.42}, "dipole_e_Å": 0.08}, {"state": "intermediate 5", "is": "a minimum", "energy_eV": -1.12, "lengths_Å": {"O100–La22": 2.46, "H97–Cl89": 2.05, "H97–O98": 1.0, "Cl89–La22": 3.03}, "stiff_vibrations_per_cm": [1399, 1427, 1704, 3087, 3165], "bonded_neighbours_Å": {"La22": "O100 2.46, 8 Cl at 2.90 to 3.06", "Cl89": "La20 2.90, La22 3.03", "H97": "O98 1.00", "O98": "H97 1.00, C99 1.30", "O100": "C99 1.22, La22 2.46"}, "bader_charges_e": {"La22": 2.18, "Cl89": -0.72, "H97": 0.62, "O98": -1.18, "O100": -1.27}, "gap_eV": {"r²SCAN+rVV10": 4.34, "HSE06-D3(BJ)": 5.71}, "dipole_e_Å": 0.36}, {"state": "saddle 4", "is": "a saddle", "energy_eV": 0.21, "lengths_Å": {"O100–La22": 2.38, "H97–Cl89": 1.39, "H97–O98": 1.4, "Cl89–La22": 4.61}, "angles_deg": {"Cl89–La22–O100": 45, "O98–H97–Cl89": 166, "La22–Cl89–H97": 66}, "imaginary_wavenumber_per_cm": 143, "stiff_vibrations_per_cm": [1346, 1392, 1462, 1806, 3035], "bonded_neighbours_Å": {"La22": "O100 2.38, Cl85 2.87, Cl57 2.91, Cl77 2.93, Cl56 2.96, Cl65 2.96, Cl75 2.98, Cl76 3.08", "Cl89": "H97 1.39, La20 3.22", "H97": "Cl89 1.39", "O98": "C99 1.27, La20 2.84", "O100": "C99 1.25, La22 2.38"}, "bader_charges_e": {"La22": 2.18, "Cl89": -0.52, "H97": 0.46, "O98": -1.25, "O100": -1.28}, "gap_eV": {"r²SCAN+rVV10": 4.16, "HSE06-D3(BJ)": 5.71}, "dipole_e_Å": 0.14, "other_bonds_since_the_reactants": "La20–O98 formed"}, {"state": "intermediate 6", "is": "a minimum", "energy_eV": -0.61, "lengths_Å": {"O100–La22": 2.34, "H97–Cl89": 1.29, "H97–O98": 3.19, "Cl89–La22": 6.9}, "other_bonds_since_the_reactants": "La20–O98 formed, and La20–Cl89 parted"}, {"state": "the path's end", "is": "a minimum", "lengths_Å": {"O100–La22": 2.33, "H97–Cl89": 1.29, "H97–O98": 3.75, "Cl89–La22": 6.05}, "stiff_vibrations_per_cm": [1395, 1407, 1573, 2819, 3048], "bonded_neighbours_Å": {"La22": "O100 2.33, Cl85 2.90, Cl77 2.92, Cl56 2.94, Cl57 2.94, Cl65 2.95, Cl75 2.97, Cl76 3.03", "Cl89": "H97 1.29", "H97": "Cl89 1.29", "O98": "C99 1.25, La20 2.33", "O100": "C99 1.26, La22 2.33"}, "bader_charges_e": {"La22": 2.18, "Cl89": -0.33, "H97": 0.32, "O98": -1.28, "O100": -1.28}, "gap_eV": {"r²SCAN+rVV10": 4.35, "HSE06-D3(BJ)": 5.71}, "dipole_e_Å": 0.07, "other_bonds_since_the_reactants": "La20–O98 formed, and La20–Cl89 parted"}, {"state": "the surface after the step", "is": "a minimum", "lengths_Å": {"O100–La22": 2.34}, "stiff_vibrations_per_cm": [1396, 1408, 1583, 3020], "bonded_neighbours_Å": {"La22": "O100 2.34, Cl85 2.90, Cl77 2.91, Cl56 2.93, Cl57 2.94, Cl65 2.94, Cl75 2.97, Cl76 3.03", "O98": "C99 1.25, La20 2.34", "O100": "C99 1.25, La22 2.34"}, "bader_charges_e": {"La22": 2.18, "O98": -1.28, "O100": -1.28}, "gap_eV": {"r²SCAN+rVV10": 4.35, "HSE06-D3(BJ)": 5.71}, "band_edges_from_the_vacuum_eV": {"r²SCAN+rVV10": {"highest_filled": -7.79, "lowest_empty": -3.44}, "HSE06-D3(BJ)": {"highest_filled": -8.35, "lowest_empty": -2.64}}, "dipole_e_Å": 0.25, "other_bonds_since_the_reactants": "La20–O98 formed"}, {"state": "the leaving gas", "is": "a molecule of HCl", "lengths_Å": {"H97–Cl89": 1.28}, "stiff_vibrations_per_cm": [2971], "bonded_neighbours_Å": {"Cl89": "H97 1.28", "H97": "Cl89 1.28"}, "bader_charges_e": {"Cl89": -0.29, "H97": 0.29}, "homo_lumo_gap_eV": {"r²SCAN+rVV10": 7.77, "HSE06-D3(BJ)": 8.29}}]}, "structures": {"about": "Positions in Å of the reacting groups and the atoms that hold them, with the vacuum along +z. The minima and saddles are r²SCAN+rVV10's. The slab is periodic in its plane, so two bonded atoms may be printed a cell apart.", "the path's start": "La20 11.18 5.46 16.18; La22 11.18 1.09 16.20; La24 3.75 1.07 16.40; Cl89 10.27 3.27 17.85; H97 6.97 2.30 18.19; O98 7.00 1.92 19.09; C99 5.90 1.24 19.32; O100 4.99 1.07 18.53; H101 5.88 0.83 20.33", "saddle 1": "La20 11.18 5.47 16.21; La22 11.18 1.11 16.20; La24 3.72 1.08 16.20; Cl89 10.31 3.27 17.85; H97 8.25 -0.27 18.91; O98 7.87 0.50 19.38; C99 6.65 0.19 19.83; O100 6.10 -0.86 19.68; H101 6.22 1.05 20.36", "saddle 2": "La20 11.18 5.46 16.21; La22 11.18 1.09 16.20; La24 3.73 1.11 16.22; Cl89 10.30 3.27 17.85; H97 6.56 -0.05 18.65; O98 5.83 0.23 19.24; C99 5.32 -0.88 19.79; O100 5.69 -2.00 19.57; H101 4.51 -0.61 20.48", "saddle 3": "La20 11.19 5.50 16.16; La22 11.15 1.07 16.34; La24 3.73 1.09 16.22; Cl89 10.28 3.44 17.85; H97 8.09 2.56 18.53; O98 7.55 2.13 19.22; C99 8.32 1.25 19.86; O100 9.46 0.99 19.57; H101 7.77 0.79 20.68", "saddle 4": "La20 11.14 5.56 16.45; La22 11.24 0.93 16.31; La24 3.70 1.10 16.20; Cl89 9.01 4.31 18.51; H97 10.35 4.19 18.84; O98 11.76 4.18 18.85; C99 12.07 2.95 18.97; O100 11.46 2.00 18.42; H101 12.91 2.72 19.63", "the path's end": "La20 11.21 5.62 16.24; La22 11.20 0.95 16.25; La24 3.69 1.10 16.19; Cl89 7.38 4.23 19.59; H97 6.95 3.79 18.46; O98 10.64 4.41 18.15; C99 10.54 3.29 18.71; O100 10.57 2.18 18.13; H101 10.41 3.28 19.80"}, "run_times": ["search for a molecule's low forms with the learned potential OrbMol-v2, 2 runs (2 to 5 atoms): 9 to 11 s each on 8 vCPUs (AMD EPYC).", "search for the step's paths with the learned potential PET-MAD and D3(BJ) (101 atoms): 5,919 s on 16 vCPUs (AMD EPYC).", "r²SCAN+rVV10 relaxation, with the learned potential PET-MAD choosing the steps, 10 runs (96 to 101 atoms): 42 to 164 s each on 16 vCPUs (AMD EPYC, Intel Xeon, Intel Xeon 6975P-C).", "r²SCAN+rVV10 single point, with a search for lower electronic states, 22 runs (96 to 101 atoms): 80 to 479 s each on 16 vCPUs (AMD EPYC, AMD EPYC 9755, Intel Xeon, Intel Xeon 6975P-C).", "r²SCAN+rVV10 relaxation of a molecule in the DFT code, with the learned potential PET-MAD choosing the steps, 3 runs (2 to 5 atoms): 15 to 21 s each on 8 vCPUs (AMD EPYC).", "r²SCAN+rVV10 single point of a molecule in the DFT code, with a search for lower electronic states, 5 runs (2 to 5 atoms): 13 to 40 s each on 8 vCPUs (AMD EPYC).", "r²SCAN+rVV10 search for saddles and their ends in the DFT code, with the learned potential PET-MAD choosing the steps (101 atoms): 11,751 s on 16 vCPUs (AMD EPYC).", "rev-vdW-DF2 single point of a molecule in the DFT code, with a search for lower electronic states, 4 runs (2 to 5 atoms): 12 to 21 s each on 8 vCPUs (AMD EPYC).", "RPBE single point of a molecule in the DFT code, with a search for lower electronic states, 4 runs (2 to 5 atoms): 8 to 13 s each on 8 vCPUs (AMD EPYC).", "HSE06-D3(BJ) single point of a molecule in the DFT code, with a search for lower electronic states, 4 runs (2 to 5 atoms): 10 to 28 s each on 8 vCPUs (AMD EPYC).", "ωB97M-V single point of a molecule in the DFT code, with a search for lower electronic states, 4 runs (2 to 5 atoms): 28 to 72 s each on 8 vCPUs (AMD EPYC).", "rev-vdW-DF2 single point, with a search for lower electronic states, 3 runs (96 to 99 atoms): 66 to 189 s each on 16 vCPUs (AMD EPYC, Intel Xeon, Intel Xeon 6975P-C).", "RPBE single point, with a search for lower electronic states, 3 runs (96 to 99 atoms): 40 to 135 s each on 16 vCPUs (AMD EPYC, Intel Xeon).", "HSE06-D3(BJ) single point, with a search for lower electronic states, 2 runs (96 to 99 atoms): 19 to 22 s each on one H100.", "ωB97M-V single point, with a search for lower electronic states, 3 runs (96 to 99 atoms): 42 to 64 s each on one H100.", "rev-vdW-DF2 single points on 9 structures in the DFT code, with a search for lower electronic states (101 atoms): 1,173 s on 16 vCPUs (AMD EPYC).", "RPBE single points on 9 structures in the DFT code, with a search for lower electronic states (101 atoms): 889 s on 16 vCPUs (Intel Xeon 6975P-C).", "HSE06-D3(BJ) single points on 9 structures in the DFT code, with a search for lower electronic states (101 atoms): 201 s on one H100.", "ωB97M-V single points on 9 structures in the DFT code, with a search for lower electronic states (101 atoms): 475 s on one H100.", "r²SCAN+rVV10 force constants by finite differences in the DFT code, 10 runs (96 to 101 atoms): 351 to 2,454 s each on 16 vCPUs (AMD EPYC, Intel Xeon, Intel Xeon 6975P-C).", "r²SCAN+rVV10 force constants by finite differences in the DFT code, 2 runs (2 to 5 atoms): 23 to 71 s each on 8 vCPUs (AMD EPYC).", "search for bound states with the learned potential PET-MAD and D3(BJ) (101 atoms): 188 s on 16 vCPUs (Intel Xeon).", "HSE06-D3(BJ) single point, with a search for lower electronic states (96 atoms): 18 s on one H200.", "search for low forms with the learned potential PET-MAD and D3(BJ) (99 atoms): 996 s on 16 vCPUs (AMD EPYC).", "r²SCAN+rVV10 relaxation of a molecule in the DFT code, with the learned potential OrbMol-v2 choosing the steps, 2 runs (2 to 5 atoms): 13 to 16 s each on 16 vCPUs (AMD EPYC)."]}